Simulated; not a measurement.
{"formula": "Ba2IrSi", "space_group": "P-3m1", "property": "Mössbauer parameters", "of": {"nucleus": "193Ir"}, "method": {"name": "r²SCAN", "program": "dft", "known_error": "These runs use's own PAW data, which differ from the ground state's."}, "notes": ["Spin–orbit coupling is left out, which can move the gradients at and beside Ir. In our tests it moved some heavy elements' by next to nothing, and Bi's in Bi₂Se₃ by over half."], "values": {"sites": {"Ir": {"isomer_shift_mm_per_s": 1.12, "quadrupole_splitting_mm_per_s": -4.31, "Vzz_1e21_V_per_m2": -28.0, "asymmetry": 0, "Vzz_axis": "along c (towards a neighbouring Si)"}}}, "structure": {"cell": {"a": 5.556, "c": 4.625}, "sites": [["Ba", "2d", "1/3", "2/3", 0.2252], ["Ir", "1a", 0, 0, 0], ["Si", "1b", 0, 0, 0.5]], "relaxed_in": "r²SCAN", "starting_structure": "a calculated one from the Alexandria database"}, "ground_state": {"method": "r²SCAN", "program": "dft", "energy_above_hull_meV_per_atom": null, "magnetic_order": "none"}, "notes_on_the_results": {"notes": ["The parameters are for atoms at rest. Velocities are for the γ ray of 73 keV. The splitting has the sign of eQVzz, for the ground level's tabulated quadrupole moment Q of +751 mb (Stone, IAEA, INDC(NDS)-0833, 2021).", "By Löwdin's projections in the DFT code, Ir's d orbitals hold 8.18 electrons, and dxy + dx²−y² − (dxz + dyz)/2 − dz² is +0.35, with z along the axis of Vzz. These counts move charge from anions to cations, so they compare only between sites with like neighbours, and to about 0.03 electron. A positive imbalance makes Vzz more positive, but uneven p orbitals, which aren't counted, often outweigh it.", "The isomer shift is against Ir metal, from the density at the nucleus by a straight line that is fitted to the measured shifts of 7 sites. So few sites make the known error itself unsure, and five of them are complex ions, which we calculated in salts of our own choice.", "The remaining notes are on the crystal's structure and ground state.", "We don't give the energy above the hull, which is in doubt."]}, "run_times": {"this_property": ["r²SCAN single point with electric field gradients (4 atoms, 9,600 k-points): 85 s on 4 vCPUs (Intel Xeon).", "r²SCAN single point with electric field gradients on a coarser k-mesh as a check (4 atoms, 3,888 k-points): 60 s on 4 vCPUs (Intel Xeon).", "r²SCAN single point (4 atoms, 2,058 k-points): 35 s on 4 vCPUs (Intel Xeon).", "Together these used 12 vCPU-minutes."]}}